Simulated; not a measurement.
{"formula": "Nb5Si3", "space_group": "P6_3/mcm", "property": "orbital make-up of the electronic states", "method": {"name": "r²SCAN, with Löwdin's projections of the states", "program": "our DFT code", "known_error": "In our tests on 61 crystals, our DFT code and VASP agreed within 0.05 eV on a centre and 1 point on a share nine times in ten, but another choice of orbitals often changes a share by 10 to 60% of itself, and typically moves a centre by 0.1 eV, or by 0.3 for an early metal's d and 0.7 for a metal's p."}, "notes": ["Our DFT code projects the states on free atoms' orbitals, made orthogonal by Löwdin's method, and our own script averages over energy, so counts and shares are approximate.", "A shell's centre is the mean energy of the middle 80% of its filled states, over all its element's atoms, and its marks are the means around their 10% and 90% points. Its count includes its share of the bonds, so a formally empty shell has one too.", "Energies are from the Fermi level, and states are counted down to −17 eV. A shell may have gaps between its marks, so its centre is a mean and needn't be a level. Weight in a distant band can pull a mark far out, and the centre too.", "Densities of states are of both spins, and are converged to about 5%, except beside narrow peaks and in dips. Those at the Fermi level are averaged over about 0.1 eV, so beside a steep edge they take in its tail.", "The rest of the states lies in shells that aren't named, such as most elements' outer s, or in no orbital, as between the atoms. Most metals' empty p shells aren't projected on, so their neighbours' counts and shares take in part of that weight.", "The remaining notes are on the crystal's structure and ground state.", "A real form can lie above another if it is made at high pressure or temperature. DFT can also misrank two forms, as r²SCAN puts rutile above anatase, and hcp Co above bcc."], "values": {"filled_shells": {"Nb 4d": {"electrons_per_atom": 4.3, "centre_eV": -2.42, "lower_mark_eV": -5.9, "upper_mark_eV": -0.4}, "Si 3p": {"electrons_per_atom": 2.8, "centre_eV": -3.53, "lower_mark_eV": -5.6, "upper_mark_eV": -1.8}}, "states_at_the_fermi_level_per_eV_per_atom": 0.51, "mean_states_per_eV_per_atom_in_ranges_from_the_fermi_level": {"−1.5 to 0 eV": 0.56, "−0.3 to 0 eV": 0.84, "0 to 0.3 eV": 0.53, "0 to 1.5 eV": 0.64}, "shares_at_the_fermi_level_percent": {"Nb 4d": 88, "Si 3p": 6, "the rest": 7}, "states_at_the_fermi_level_per_eV_per_atom_of_its_element": {"Nb 4d": 0.72, "Si 3p": 0.075}}, "structure": {"cell": {"a": 7.556, "c": 5.25}, "sites": [["Nb", "4d", "1/3", "2/3", 0], ["Nb", "6g", 0.2507, 0, 0.25], ["Si", "6g", 0.6071, 0, 0.25]], "relaxed_in": "r²SCAN", "starting_structure": "a calculated one from the Materials Project"}, "ground_state": {"method": "r²SCAN", "program": "our DFT code", "energy_above_hull_meV_per_atom": 107, "magnetic_order": "none"}, "notes_on_the_results": {"notes": ["Within 1.5 eV of the Fermi level the density of states, per eV and atom and averaged over about 0.1 eV, is highest (0.96) at −0.25 eV. It stays above half of that from −0.58 to +0.03 eV. Within 1.5 eV of the Fermi level it is lowest (0.30) at −1.00 eV.", "The remaining notes are on the crystal's structure and ground state.", "The crystal lies 107 meV per atom above another structure of this formula, a measured one (COD 1528784) in space group I4/mcm."]}, "run_times": {"this_property": ["Our DFT code, r²SCAN single point with density of states (16 atoms, 252 k-points, 1,300-point k-mesh for the density of states): 22 s on 16 vCPUs (Intel Xeon)."]}}